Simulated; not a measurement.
{"compound": "Ti(C13H28N3)(C5H5)2", "formula": "C23H38N3Ti", "g_per_mol": 404.4, "ligands_with_charges_guessed_from_their_bond_lengths": {"C13H28N3": "CC(C)N=C([N-]C(C)C)N(C(C)C)C(C)C, bound by 2 N", "C5H5": "c1cc[cH-]c1, bound by 5 C"}, "crystal": "The start is a measured structure (at 120 K, Yamile A. Wasslen et al., 2010, doi:10.1021/ic902411h; COD 4314924). As it's used here, it's in P2_1/c and is made of molecules, with 4 C23H38N3Ti in a primitive cell.", "method": "Plane-wave PAW DFT in VASP 6.6.1, at 520 eV, without spin–orbit coupling. rev-vdW-DF2 relaxed the crystal, with its cell and in its starting symmetry unless a mode at Γ proved clearly unstable, and the free molecule. r²SCAN-D4, r²SCAN+rVV10 and, in all but the dearest crystals, PBE0-D4 are single points on those structures. The compound is taken to stay this crystal and to evaporate whole: melting, other crystal forms, the loss of a ligand and decomposition weren't calculated, so a value doesn't show that it can be sublimed. Each molecule is in a cube that keeps it over 9 Å from its images, with a dipole correction. The crystal's k-mesh is 2×2×1 for its energies, in a primitive cell of 8.9×9.0×28.8 Å, and repeats over at least 10.5 Å for its relaxation. PBE0's exact exchange is cut off at 7 Å in both phases. No larger or smaller molecule was tried in the vapour. Its vibrations weren't calculated, so it has no vapour pressure, and the crystal's stability is untested.", "known_errors": ["In a check against measurements, rev-vdW-DF2 met our marks for enthalpies and temperatures, but missed our mark for changes between like compounds. They're mostly halides, carbonyls, cyclopentadienyls and β-diketonates, with no amide or alkoxide. Some vibrations, single points and gases' shapes were redone after its first scores.", "On 69 measured crystals the enthalpy's mean error was 13% in rev-vdW-DF2, 13% in r²SCAN-D4, 19% in r²SCAN+rVV10 and 11% in PBE0-D4, with biases of +8%, +3%, +17% and +3%. Part of that is the measurements', as two of one compound differ by 13% on average, in the 39 that have several. In rev-vdW-DF2 the change between 92 like pairs was off by 14 kJ/mol (81% of its mean size), with the right sign in 40 of the 53 changes of 10 kJ/mol or more.", "On 29, the kelvins at which a measured pressure is reached were off by 8%, 12%, 8% and 12%, in that order of methods, and the pressures by a mean 1.0, 1.6, 1.0 and 1.7 powers of ten. For the 16 metal-organics, hypothetical packings included, log10 of the calculated pressure over the measured one averaged +1.2, +1.9, +0.1 and +2.4, and 9 M(acac)3's entropies of sublimation were 12 to 20% too high, which r²SCAN+rVV10's high enthalpies offset.", "Hypothetical packings were off by 24% in 25 enthalpies and 15% in 6 temperatures, in rev-vdW-DF2. The worst temperature, ZrBr4's, was off by -44%.", "A second DFT program, our DFT code, repeated 44 early crystals' static energies on the same structures. It differed by a mean 1.5% in r²SCAN+rVV10, but was always lower in rev-vdW-DF2: by 4 to 7% for compounds with carbon, and by up to 18% for halides.", "In small crystals, 680 eV (six tested) or finer grids (five) moved the static energies by 0.6% at most. Another 3 Å on the least vacuum and the mesh's least repeat (eleven) moved them by up to 0.3%, or 2% in SbI3. A larger cell for the vibrations moved six crystals' entropies by up to 1.6%, and their lowest optical modes by up to 7%, but in 39 whose first cell had forces of over 0.04 eV/Å it moved the entropy by up to 6%, and in 17 of those a low mode by 10 to 58%. ", "For a random 30 early molecules of over 35 atoms, a longer search of the gas's shapes, from another seed, gained at most 0.6 kJ/mol (0.3% of the static energy). "], "spin": {"net_unpaired_electrons": "1", "about": "The lowest that was found in r²SCAN, for the molecule in its starting shape. It's held in both phases, with the crystal's molecules parallel.", "others_in_kJ_per_mol_above_it": {"3": 317}}, "sublimation": [{"change": "Ti(C13H28N3)(C5H5)2, crystal → Ti(C13H28N3)(C5H5)2, gas", "static_energy_kJ_per_mol": {"rev-vdW-DF2": 144.5, "r²SCAN-D4": 123.1, "r²SCAN+rVV10": 148.6, "PBE0-D4": 115.0, "range": "33.6 kJ/mol, 25% of their mean size"}, "enthalpy_at_298_K_kJ_per_mol_guessed_as_2RT_less": {"rev-vdW-DF2": 139.6, "r²SCAN-D4": 118.2, "r²SCAN+rVV10": 143.7, "PBE0-D4": 110.0, "range": "33.7 kJ/mol, 26% of their mean size"}}], "parts_of_the_first_static_energy_kJ_per_mol": {"parting_the_rigid_molecules_in_rev-vdW-DF2": 148.6, "their_relaxing_in_the_gas_in_rev-vdW-DF2": -4.1, "the_D4_term_of_r²SCAN-D4": 85.6, "the_D4_term_of_PBE0-D4": 133.5}, "in_rev-vdW-DF2": {"mean_bonds_Å": {"measured": {"Ti–N": 2.172, "Ti–C": 2.402}, "relaxed_crystal": {"Ti–N": 2.179, "Ti–C": 2.397}, "gas": {"Ti–N": 2.18, "Ti–C": 2.396}}, "crystal": {"density_g_per_cm3": 1.259, "short_contacts_between_molecules_Å": {"C···H": 2.65, "H···H": 2.14, "C···C": 3.56}, "space_group": "P2_1/c", "hall_symbol": "-P 2ybc", "cell_Å_and_degrees": [8.855, 28.813, 10.091, 90.0, 124.026, 90.0], "fractional_sites": "Ti 0.3867 0.8419 0.0135; N 0.6806 0.9137 0.4291; N 0.6361 0.8516 0.2489; N 0.4030 0.8997 0.1610; C 0.8293 0.9526 0.3115; C 0.6928 0.0021 0.4228; C 0.5401 0.8644 0.5331; C 0.7727 0.9238 0.7088; C 0.8020 0.7836 0.4230; C 0.9253 0.8258 0.2879; C 0.1386 0.9254 0.1665; C 0.2465 0.9733 0.0270; C 0.7835 0.9552 0.4364; C 0.6176 0.9122 0.5370; C 0.8149 0.8312 0.3617; C 0.3047 0.9397 0.1652; C 0.5736 0.8892 0.2808; C 0.3256 0.8368 0.7533; C 0.2744 0.8824 0.7679; C 0.5174 0.8319 0.8647; C 0.4364 0.9060 0.8852; C 0.5849 0.8752 0.9442; C 0.3450 0.7851 0.1654; C 0.1853 0.8126 0.0870; C 0.3571 0.7618 0.0470; C 0.0971 0.8071 0.9196; C 0.2018 0.7750 0.8953; H 0.9154 0.9225 0.3307; H 0.9029 0.9842 0.3178; H 0.7043 0.9505 0.1899; H 0.6463 0.0042 0.5035; H 0.5756 0.0091 0.3001; H 0.7913 0.0305 0.4557; H 0.4338 0.8536 0.4105; H 0.4800 0.8653 0.6034; H 0.6491 0.8380 0.5861; H 0.8221 0.9597 0.7226; H 0.8891 0.9001 0.7503; H 0.7240 0.9194 0.7874; H 0.7328 0.7857 0.4857; H 0.9393 0.7691 0.5063; H 0.7274 0.7589 0.3227; H 0.9490 0.8594 0.2507; H 0.8537 0.8029 0.1822; H 0.0591 0.8102 0.3750; H 0.1795 0.9029 0.2697; H 0.0374 0.9069 0.0558; H 0.0722 0.9564 0.1760; H 0.3656 0.9881 0.0342; H 0.1681 0.0024 0.0307; H 0.1609 0.9555 0.9109; H 0.9143 0.9545 0.5557; H 0.5071 0.9378 0.5003; H 0.8891 0.8549 0.4659; H 0.3967 0.9589 0.2770; H 0.2351 0.8106 0.6684; H 0.1370 0.8967 0.6986; H 0.5982 0.8012 0.8818; H 0.4445 0.9414 0.9255; H 0.7256 0.8831 0.0373; H 0.4431 0.7829 0.2938; H 0.1404 0.8347 0.1457; H 0.4619 0.7372 0.0684; H 0.9696 0.8233 0.8266; H 0.1672 0.7616 0.7810"}, "gas": {"Ti(C13H28N3)(C5H5)2": {"search": "The learned potential OrbMol-v2 relaxed 40 shaken starts, with any groups turned, and no other isomer tried. DFT relaxed the shape that it has in the crystal's start, and the potential's lowest. They ended within 0.3 kJ/mol. One ring was then turned halfway to its next atom and it was relaxed again, which gained under 0.3 kJ/mol, if anything.", "ligand_atoms_at_bonding_distance": "Ti has 10 C and 2 N", "dipole_D_in_r²SCAN": 2.21, "structure_Å": "Ti -0.833 0.828 -1.063; N 1.302 -1.212 1.702; N 0.295 -0.961 -0.518; N -0.002 0.683 0.943; C -0.886 -1.753 2.775; C 0.896 -3.502 2.644; C 3.342 -0.526 0.447; C 3.500 -1.220 2.837; C -0.544 -3.265 -0.988; C 1.295 -2.271 -2.354; C -1.045 2.137 2.633; C 1.348 2.498 2.008; C 0.623 -1.993 2.757; C 2.745 -1.437 1.518; C 0.654 -2.302 -0.962; C 0.239 1.446 2.163; C 0.540 -0.518 0.719; C -0.660 2.691 -2.542; C 0.119 2.972 -1.392; C -0.078 1.584 -3.223; C 1.202 2.045 -1.377; C 1.081 1.203 -2.508; C -2.679 -0.384 -1.927; C -2.647 -0.662 -0.530; C -2.973 0.996 -2.075; C -2.908 0.538 0.169; C -3.093 1.574 -0.778; H -1.140 -0.699 2.939; H -1.331 -2.345 3.589; H -1.350 -2.072 1.830; H 1.969 -3.740 2.680; H 0.487 -3.906 1.705; H 0.413 -4.028 3.483; H 2.818 -0.610 -0.514; H 4.397 -0.797 0.292; H 3.308 0.527 0.765; H 3.183 -1.917 3.626; H 3.341 -0.192 3.200; H 4.579 -1.371 2.676; H -1.026 -3.338 -0.002; H -0.210 -4.275 -1.276; H -1.297 -2.935 -1.719; H 2.237 -1.703 -2.357; H 0.607 -1.805 -3.079; H 1.516 -3.293 -2.698; H -1.824 1.412 2.911; H -1.447 2.779 1.831; H -0.842 2.767 3.512; H 2.297 2.037 1.698; H 1.520 3.006 2.971; H 1.073 3.261 1.266; H 1.016 -1.658 3.739; H 2.933 -2.485 1.193; H 1.392 -2.722 -0.253; H 0.572 0.745 2.952; H -1.553 3.231 -2.845; H -0.065 3.767 -0.674; H -0.456 1.116 -4.130; H 1.978 1.980 -0.622; H 1.745 0.385 -2.763; H -2.540 -1.101 -2.734; H -2.446 -1.625 -0.076; H -3.088 1.517 -3.021; H -2.925 0.649 1.247; H -3.300 2.619 -0.556"}}}, "run_times": ["r²SCAN single point on a molecule, to choose its spin, in VASP, 2 runs (65 atoms): 158 to 331 s each on 16 vCPUs (AMD EPYC).", "rev-vdW-DF2 relaxation of a crystal and its cell in VASP (260 atoms): 9,219 s on 32 vCPUs (AMD EPYC).", "single points on a crystal, up to r²SCAN+rVV10, in VASP (260 atoms): 2,605 s on 32 vCPUs (AMD EPYC).", "single points on a crystal, up to PBE0, in VASP (260 atoms): 28,578 s on 32 vCPUs (AMD EPYC).", "rev-vdW-DF2 single point on a molecule in its crystal's shape, in VASP (65 atoms): 266 s on 16 vCPUs (AMD EPYC).", "a search of a molecule's shapes, with the learned potential OrbMol-v2 (65 atoms): 585 s on 8 vCPUs (Intel Xeon).", "rev-vdW-DF2 relaxation of a molecule in VASP, 3 runs (65 atoms): 1,886 to 4,382 s each on 16 vCPUs (AMD EPYC).", "single points on a molecule, up to r²SCAN+rVV10, in VASP (65 atoms): 870 s on 16 vCPUs (AMD EPYC).", "single points on a molecule, up to PBE0, in VASP (65 atoms): 798 s on 16 vCPUs (AMD EPYC)."]}